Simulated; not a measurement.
{"formula": "Cs3(B12H12)Br", "space_group": "R-3m", "property": "surface energy and band edges", "of": {"face": "(1 1 -2 0)", "termination": "half a plane of Cs, with 2 H at 0.17 Å beneath it as cut"}, "method": {"name": "r²SCAN on a slab, with HSE06 for the band edges that are marked so", "program": "dft", "known_error": "In our tests on ten faces, ionisation energies were on average 0.4 eV off in HSE06 and 0.8 in r²SCAN, and up to 1.1 and 1.7 too low (MgO), and seven faces' affinities 0.3 and 0.4 eV off on average, and up to 0.9 and 1.2; the surface energy is untested."}, "notes": ["The band edges are the crystal's own, and leave out the face's states in the gap.", "The cut leaves half of one plane on each side, and a face that ends in a whole plane can have very different values.", "The cut breaks 19.5 Cs–H (3.11 to 3.40 Å) and 2.8 Cs–Br (3.62 Å) bonds per nm², besides 5.6 H–Br (3.52 Å) contacts, for the two new faces together.", "The slab is bare and stoichiometric. A learned potential (PET-OMat) chose its cut and starting positions, from which r²SCAN relaxed it, with its middle held. A reconstruction may have been missed.", "The remaining notes are on the crystal's structure and ground state.", "The gap in r²SCAN is typically 20 to 30% too narrow, by our tests."], "caution": "Some of these results are doubtful; see the notes after them.", "structure": {"cell": {"a": 10.498, "c": 11.839}, "sites": [["Cs", "9d", 0.5, 0, 0.5], ["B", "18h", 0.0564, 0.9436, 0.3866], ["B", "18h", 0.0912, 0.9088, 0.5269], ["H", "18h", 0.0966, 0.9034, 0.3067], ["H", "18h", 0.1559, 0.8441, 0.5469], ["Br", "3a", 0, 0, 0]], "relaxed_in": "r²SCAN", "starting_structure": "a calculated one from the Materials Project", "slab": {"atoms": 84, "thickness_A": 15.7, "surface_cell": {"a": 7.23, "b": 9.95, "gamma": 94.5}}}, "values": {"surface_energy_J_per_m2": 0.18, "ionisation_energy_eV": 5.49, "electron_affinity_eV": 0.1, "ionisation_energy_hse06_eV": 6.0, "electron_affinity_hse06_eV": -0.05, "filled_surface_states_above_valence_top_eV": 0.14, "tensile_surface_stress_averaged_over_directions_N_per_m": 0.0, "outer_atoms_move_out_from_slab_middle_A": {"Cs": -0.29}}, "ground_state": {"method": "r²SCAN", "program": "dft", "energy_above_hull_meV_per_atom": 0, "magnetic_order": "none"}, "notes_on_the_results": {"notes": ["Those differ slightly, which adds to the error of any difference between the runs, and can by itself fail a check."]}, "run_times": {"this_property": ["The learned potential PET-OMat, first guess at the structure, which DFT may not use (28 atoms): 9 s on 4 vCPUs (AMD EPYC).", "The learned potential PET-OMat, screening and relaxations of candidate slabs, 4 runs: from 89 s (at most 128 atoms, 1 face) to 5.8 min (at most 128 atoms, 10 faces) on 16 vCPUs, summing to 14 min.", "r²SCAN relaxation in a fixed cell, 8 runs (cell with vacuum): from 29 s (112 atoms, 6 k-points, 5 steps) to 2.9 min (168 atoms, 6 k-points, 5 steps) on 16 vCPUs, summing to 8.8 min.", "r²SCAN single point, 16 runs: from 5 s (56 atoms, 24 k-points) to 84 s (140 atoms, 6 k-points, cell with vacuum) on 16 vCPUs, summing to 12 min.", "r²SCAN single point, 3 runs (28 atoms): from 19 s (30 k-points) to 21 s (36 k-points) on 4 vCPUs (Intel Xeon), summing to 60 s.", "r²SCAN single point with band energies, 4 runs (cell with vacuum): from 77 s (84 atoms, 9 k-points, bands at 17 k-points) to 5.7 min (168 atoms, 6 k-points, bands at 17 k-points) on 16 vCPUs (Intel Xeon), summing to 11 min.", "r²SCAN single point with band energies (28 atoms, 3×3×3 k-mesh, bands at 1 k-point): 10 s on 4 vCPUs (Intel Xeon).", "HSE06 single point with band energies (28 atoms, 3×3×3 k-mesh, bands at 3 k-points): 21 s on 16 vCPUs (Intel Xeon).", "HSE06 single point, 4 runs (cell with vacuum): from 32 s (112 atoms, 2 k-points) to 3.6 min (112 atoms, 4 k-points) on 16 vCPUs, summing to 7.0 min.", "r²SCAN single point, 2 runs (84 atoms, cell with vacuum): 72 s (9 k-points) and 6.8 min (64 k-points) on 16 vCPUs (Intel Xeon).", "Together these used 17 vCPU-hours.", "These runs were for 5 cuts of its faces together."]}}